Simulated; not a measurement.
{"formula": "Al2Te5", "space_group": "C2/m", "property": "Seebeck coefficient against doping and temperature", "of": {"carriers": "holes"}, "method": {"name": "Boltzmann equation at a constant relaxation time, on r²SCAN's bands with spin–orbit coupling and without rVV10", "program": "The DFT code and BoltzTraP2 26.3.1"}, "notes": ["BoltzTraP2 interpolated the bands from 494 k-points that symmetry leaves distinct, and misses further points near the edges by about 2 meV.", "Each mass is that of one parabolic band with as many holes and the same conductivity or Seebeck coefficient. Those are of the holes alone, and count the undoped crystal's own among them.", "The values without an axis are for grains of all orientations side by side. In so low a symmetry the axes are the conductivity's principal ones, which are found anew at each doping and temperature.", "While one sign of carrier conducts, the coefficient depends on how the relaxation time changes with energy, and not on its length. The second set of values has scattering in proportion to the density of states, which in doped crystals missed measurements by more, nearly always falling short, and sometimes had the wrong sign.", "The highest power factor is sought among the dopings of 10¹⁷ to 10²¹ per cm³ that give the coefficient the carriers' own sign, and leave the Fermi level within 0.5 eV of the gap.", "Doping only moves the Fermi level in the static crystal's bands, which is crude at 10²¹ per cm³. Phonon drag and polarons are left out, and whether the crystal can be so doped or so heated isn't calculated.", "The remaining notes are on the crystal's structure and ground state.", "Without spin–orbit coupling, a narrow gap in r²SCAN+rVV10 of a compound of Sb, Te, Hg or Tl can be too wide as well as too narrow."], "caution": "Some of these results are doubtful; see the notes after them.", "values": {"net_doping_per_cm3": [1e+18, 1e+19, 1e+20, 1e+21], "seebeck_coefficient_microvolt_per_K": {"300 K": [552, 355, 172, 54], "600 K": [651, 453, 260, 95], "900 K": [670, 505, 310, 128]}, "seebeck_coefficient_with_scattering_by_density_of_states_microvolt_per_K": {"300 K": [483, 288, 109, 7], "600 K": [579, 382, 190, 50], "900 K": [536, 442, 249, 88]}, "seebeck_coefficient_by_axis_microvolt_per_K": {"best conducting": {"300 K": [552, 355, 170, 50], "600 K": [648, 450, 257, 96], "900 K": [668, 505, 310, 132]}, "second": {"300 K": [552, 357, 179, 62], "600 K": [661, 464, 271, 97], "900 K": [686, 509, 312, 122]}, "third": {"300 K": [552, 355, 170, 47], "600 K": [644, 446, 253, 84], "900 K": [643, 496, 301, 119]}}, "conductivity_over_relaxation_time_1e18_per_ohm_m_s": {"300 K": [0.047, 0.47, 4.4, 28], "600 K": [0.035, 0.35, 3.4, 24], "900 K": [0.028, 0.27, 2.7, 21]}, "conductivity_over_relaxation_time_by_axis_1e18_per_ohm_m_s": {"best conducting": {"300 K": [0.087, 0.87, 8.3, 48], "600 K": [0.065, 0.64, 6.1, 42], "900 K": [0.051, 0.5, 4.8, 38]}, "second": {"300 K": [0.036, 0.36, 3.4, 26], "600 K": [0.029, 0.29, 2.8, 22], "900 K": [0.024, 0.23, 2.3, 18]}, "third": {"300 K": [0.018, 0.18, 1.7, 9.8], "600 K": [0.013, 0.13, 1.2, 8.2], "900 K": [0.01, 0.097, 0.94, 7.0]}}, "undoped_seebeck_coefficient_microvolt_per_K": {"600 K": -166, "900 K": -148}, "undoped_seebeck_coefficient_with_scattering_by_density_of_states_microvolt_per_K": {"600 K": -722, "900 K": -490}, "undoped_seebeck_coefficient_by_axis_microvolt_per_K": {"best conducting": {"600 K": -180, "900 K": -177}, "second": {"600 K": -377, "900 K": -166}, "third": {"600 K": 231, "900 K": 20}}, "undoped_conductivity_over_relaxation_time_1e18_per_ohm_m_s": {"600 K": 0.00011, "900 K": 0.008}, "undoped_conductivity_over_relaxation_time_by_axis_1e18_per_ohm_m_s": {"best conducting": {"600 K": 0.00019, "900 K": 0.015}, "second": {"600 K": 7.6e-05, "900 K": 0.0057}, "third": {"600 K": 4.7e-05, "900 K": 0.0032}}, "undoped_carriers_of_each_sign_per_cm3": {"600 K": 1200000000000000.0, "900 K": 1.1e+17}, "fermi_level_below_the_valence_band_top_eV": {"300 K": [-0.1, -0.04, 0.04, 0.17], "600 K": [-0.27, -0.15, -0.02, 0.15], "900 K": [-0.46, -0.28, -0.1, 0.12]}, "conductivity_mass_in_electron_masses": {"300 K": [0.6, 0.6, 0.63, 1.0], "600 K": [0.79, 0.8, 0.83, 1.2], "900 K": [1.0, 1.0, 1.1, 1.3]}, "seebeck_mass_in_electron_masses": {"300 K": [1.6, 1.6, 1.6, 1.8], "600 K": [1.7, 1.7, 1.7, 1.7], "900 K": [1.7, 1.7, 1.7, 1.6]}, "highest_power_factor_over_relaxation_time_1e10_W_per_m_K2_s": {"300 K": 14, "600 K": 29, "900 K": 38}, "doping_at_that_power_factor_per_cm3": {"300 K": 2e+20, "600 K": 3e+20, "900 K": 5e+20}, "seebeck_coefficient_at_that_power_factor_microvolt_per_K": {"300 K": 139, "600 K": 166, "900 K": 176}, "gap_of_these_bands_eV": 1.16}, "structure": {"cell": {"a": 13.705, "b": 4.168, "c": 9.945, "beta": 126.79}, "sites": [["Al", "4i", 0.3726, 0, 0.5972], ["Te", "2a", 0, 0, 0], ["Te", "4i", 0.182, 0, 0.607], ["Te", "4i", 0.4116, 0, 0.1242]], "relaxed_in": "r²SCAN+rVV10", "starting_structure": "a calculated one from the Materials Project"}, "ground_state": {"method": "r²SCAN+rVV10", "program": "dft", "energy_above_hull_meV_per_atom": 0, "magnetic_order": "none"}, "notes_on_the_results": {"notes": ["The undoped crystal's own electrons and holes change the coefficient by 10 μV/K or more up to 10¹⁸ per cm³ at 900 K, and the second set's often at heavier doping and lower temperature too. Those values hang on the gap, and on giving electrons and holes the same relaxation time. r²SCAN usually makes a gap too narrow. HSE06 gives these bands a gap of 1.38 eV.", "The bands have a gap of 1.16 eV, against a gap of 1.19 eV without spin–orbit coupling.", "Within 0.3 eV of their top, the valence bands have maxima at the zone-boundary point k = (0, 0, 0.5) (one valley), at a point near k = (0.01, 0.18, 0) (2 valleys, 0.01 eV lower) and at the zone-boundary point k = (0, 0, 0.5) (one valley, 0.25 eV lower). Here k is in the reciprocal axes of the conventional cell. Valleys with a barrier of under 15 meV between them count as one.", "The undoped values hang on the gap, and the coefficient above all on the assumption that electrons and holes have the same relaxation time. At 600 K they hold only for a perfect crystal, since a real one's defects can outnumber so few carriers. At 600 K the coefficient can be tens of μV/K off, since the sums count no state over 18 kT from the Fermi level. At 300 K the gap is too wide for the sums to give them."], "on_the_method": {"known_error": "In our only tests with gaps over 1 eV in r²SCAN, on three oxides and TiCoSb, whose gaps reach 2.2 eV, it fell short of all 14 measured coefficients, typically by a third."}}, "run_times": {"this_property": ["r²SCAN single point, 2 runs (7 atoms): 9 s (48 k-points) and 14 s (180 k-points) on 4 vCPUs (AMD EPYC).", "r²SCAN single point with band energies, 3 runs (7 atoms, 48 k-points): from 9 s (bands at 10 k-points) to 16 s (bands at 61 k-points) on 4 vCPUs (AMD EPYC), summing to 40 s.", "r²SCAN+SOC single point with band energies, 3 runs (7 atoms, 48 k-points): from 18 s (bands at 55 k-points) to 49 s (bands at 216 k-points) on 16 vCPUs (AMD EPYC), summing to 1.9 min.", "BoltzTraP2, band interpolation and Boltzmann transport (7 atoms, 7 bands, 494 irreducible k-points): 6 s on 4 vCPUs (AMD EPYC).", "BoltzTraP2, band interpolation and search for valleys (7 atoms, 7 bands, 494 irreducible k-points): 5 s on 4 vCPUs (AMD EPYC).", "Together these used 35 vCPU-minutes."]}}